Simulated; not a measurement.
{"formula": "Ba2As2Te5", "space_group": "P2_1", "property": "relaxed structure and formation energy", "method": {"name": "r²SCAN+rVV10", "program": "dft"}, "notes": ["A learned potential took the relaxation's first steps, and DFT finished it. No distortion of lower symmetry was looked for, except any that an order of spins or orbitals brings, so the crystal may be unstable against one.", "The values with spin–orbit coupling rest on a further run, with no atom moved. All the others leave it out.", "The hull is built from a list of measured and predicted phases of these elements, in the same method. Most of those were relaxed by a learned potential and then loosely by DFT, which in a few left the potential's cell as it was.", "A label such as Ba1 counts that element's sites, in the structure's order.", "The formation energy is relative to bcc Ba, grey As and trigonal Te.", "Our list of phases has no other structure of this formula, so none was compared."], "caution": "Some of these results are doubtful; see the notes after them.", "values": {"formation_energy_eV_per_atom": -0.954, "energy_above_hull_meV_per_atom": 6, "cohesive_energy_eV_per_atom": 3.52, "band_gap_eV": 0.43, "gap_is_direct": false, "least_direct_gap_eV": 0.44, "density_g_per_cm3": 5.65, "volume_Å3_per_atom": 34.71, "magnetic_order": "none", "formation_energy_with_spin_orbit_eV_per_atom": -0.95, "band_gap_with_spin_orbit_eV": 0.39, "least_direct_gap_with_spin_orbit_eV": 0.39, "dimensions_of_bonding": 3, "is_polar": true, "nearest_neighbours_Å": {"As–Te": 2.6, "Ba–Te": 3.46}, "neighbours": {"Ba1 and Ba3": "9 Te (8 at 3.46 to 3.80 and 1 at 4.28 to 4.36 Å)", "Ba2 and Ba4": "9 Te at 3.48 to 3.88 Å", "As1": "3 Te (2 at 2.60 and 1 at 2.68 Å) and 1 As at 2.96 Å", "As2": "3 Te (1 at 2.63 and 2 at 2.64 Å)", "As3": "3 Te (1 at 2.65, 1 at 2.67 and 1 at 2.72 Å) and 1 As at 2.96 Å", "As4": "5 Te (3 at 2.62 to 2.77 and 2 at 3.15 to 3.18 Å)", "Te1, Te3, Te4, Te6, Te8 and Te9": "1 As at 2.60 to 2.68 Å and 4 Ba at 3.46 to 3.81 Å", "Te2": "2 As at 2.63 and 3.15 Å (138° apart) and 3 Ba (1 at 3.52, 1 at 3.72 and 1 at 3.77 Å)", "Te5": "1 As at 2.60 Å and 3 Ba (1 at 3.53, 1 at 3.72 and 1 at 3.88 Å)", "Te7 and Te10": "2 As at 2.67 to 2.77 Å (91° apart) and 3 Ba (2 at 3.62 to 3.80 and 1 at 4.28 to 4.36 Å)"}, "shortest_distances_of_other_pairs_Å": {"Ba–As": 3.95}, "lowest_mixture_of_other_formulas": [{"formula": "BaTe3", "space_group": "P-42_1m", "share_of_atoms": 0.444, "formation_energy_eV_per_atom": -1.085, "structure_is_from": "the Materials Project"}, {"formula": "BaTe2", "space_group": "I4/mcm", "share_of_atoms": 0.333, "formation_energy_eV_per_atom": -1.433, "structure_is_from": "the Materials Project"}, {"formula": "As", "share_of_atoms": 0.222}], "energy_above_that_mixture_meV_per_atom": 6}, "structure": {"cell": {"a": 9.91, "b": 13.246, "c": 10.715, "beta": 117.32}, "sites": [["Ba", "2a", 0.0798, 0, 0.1427], ["Ba", "2a", 0.1772, 0.3447, 0.3442], ["Ba", "2a", 0.3266, 0.8429, 0.6456], ["Ba", "2a", 0.4158, 0.4924, 0.8421], ["As", "2a", 0.0375, 0.5694, 0.5067], ["As", "2a", 0.212, 0.2694, 1.0005], ["As", "2a", 0.2245, 0.1498, 0.7455], ["As", "2a", 0.3901, 0.6938, 0.2596], ["Te", "2a", 0.0573, 0.3831, 0.6121], ["Te", "2a", 0.0633, 0.75, 0.0242], ["Te", "2a", 0.1126, 0.6684, 0.7392], ["Te", "2a", 0.2016, 0.9782, 0.8623], ["Te", "2a", 0.2725, 0.5958, 0.4633], ["Te", "2a", 0.2999, 0.4516, 0.1067], ["Te", "2a", 0.332, 0.1079, 0.5641], ["Te", "2a", 0.3772, 0.1716, 0.237], ["Te", "2a", 0.4388, 0.8742, 0.3719], ["Te", "2a", 0.4974, 0.7214, 0.0693]], "relaxed_in": "r²SCAN+rVV10", "before_relaxation": {"source": "a guess, made by putting other elements into another crystal's structure, and relaxing or resizing it with learned potentials", "space_group": "P2_1", "cell": {"a": 10.012, "b": 13.383, "c": 10.731, "beta": 117.38}, "sites": [["Ba", "2a", 0.0832, 0, 0.1485], ["Ba", "2a", 0.1752, 0.3472, 0.3411], ["Ba", "2a", 0.3294, 0.8421, 0.6506], ["Ba", "2a", 0.4132, 0.4937, 0.8366], ["As", "2a", 0.0383, 0.569, 0.5043], ["As", "2a", 0.2067, 0.2681, 0.9984], ["As", "2a", 0.2286, 0.1488, 0.7507], ["As", "2a", 0.3941, 0.6931, 0.2627], ["Te", "2a", 0.0542, 0.3848, 0.6082], ["Te", "2a", 0.0638, 0.7524, 0.0235], ["Te", "2a", 0.1085, 0.6678, 0.7362], ["Te", "2a", 0.2074, 0.9786, 0.8672], ["Te", "2a", 0.2756, 0.5949, 0.4674], ["Te", "2a", 0.2967, 0.45, 0.0992], ["Te", "2a", 0.332, 0.1086, 0.5654], ["Te", "2a", 0.3743, 0.173, 0.2349], ["Te", "2a", 0.4417, 0.8712, 0.3761], ["Te", "2a", 0.496, 0.7225, 0.0693]]}}, "notes_on_the_results": {"notes": ["With a gap as narrow as this crystal's, r²SCAN+rVV10 can put the wrong valley lowest, as it does in Ge.", "Its formula gives only the ratio of its atoms. Judged by their distances, some form As2Te4 groups.", "The relaxed crystal is itself among the listed phases, one built by analogy with a form of Ba₂As₂Se₅.", "No moments survive from a start with parallel spins.", "The band gap is indirect, from a point near k = (0, 0.33, 0) to Γ. At their nearest, the two edges' k-points lie 0.16 Å⁻¹ apart. The least direct gap lies at Γ. Here k is in the reciprocal axes of the conventional cell.", "Spin–orbit coupling changes the gap by at most a third, and on average narrows the direct gaps by under a third of the least one, so the bands are taken not to be inverted by it. Its band edges weren't searched for again with spin–orbit coupling, so its gap with that may be too wide.", "In r²SCAN+rVV10, a gap as narrow as this crystal's is often half the real one, or less."], "on_the_method": {"known_error": "On compounds with a large volume per atom in our tests, it missed measured formation enthalpies by 0.06 eV per atom and volumes by 1.7% on average. Its competing phases and elements may have used any of our builds. Put on one zero, their energies agreed within 0.13 meV per atom in nine of ten, but about one magnetic run in fifty ended in another state."}}, "run_times": {"relaxation_and_ground_state": ["The learned potential PET-MAD, first guess at the structure, which DFT may not use (36 atoms): 12 s on 4 vCPUs (Intel Xeon).", "r²SCAN+rVV10 single point, 3 runs (36 atoms): from 18 s (12 k-points) to 2.0 min (45 k-points) on 16 vCPUs, summing to 2.9 min.", "r²SCAN+rVV10 relaxation (36 atoms, 20 k-points, 8 steps): 66 s on 16 vCPUs (AMD EPYC).", "r²SCAN+rVV10 single point with band energies, 2 runs (36 atoms, 24 k-points): 92 s (bands at 20 k-points) and 4.2 min (bands at 69 k-points) on 16 vCPUs (Intel Xeon).", "r²SCAN+rVV10+SOC single point with band energies (36 atoms, 12 k-points, bands at 13 k-points): 4.1 min on 16 vCPUs (Intel Xeon).", "Together these used 3.7 vCPU-hours."]}}